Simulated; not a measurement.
{"material": "amorphous SiO₂/largely crystalline HfO₂ with an oxide layer of 50% P and 50% U", "family": "dipole layers between amorphous silica and largely crystalline hafnia", "design": {"dopant": "U", "codopant": "P", "share": 50}, "added_cations_1e14_per_cm2": {"P": 3.63, "U": 3.63}, "method": "Learned potentials made this structure. NEP89 quenched the two films, and PET-MAD relaxed them, and then, with every mass set to 25 u, melted the middle of the stack at 5000 K, held it at 3200 K for 4.5 ps, cooled it to 1400 K in 9 ps and then to 100 K, and relaxed it. r²SCAN at 500 eV (PAW, Γ point, dipole correction) then relaxed it for up to 12 steps, towards 0.12 eV/Å. Atoms tagged 0 stayed where the potentials put them, and those tagged 2 moved as one body. The undoped stacks' and crystalline oxides' values were calculated beforehand in the DFT code, with the same PAW files. A threshold shift is the vacuum step of a blank, which is the same stack with a layer of HfO₂, less this stack's. In trials with P alone, no chain of bonds joined the silica to the hafnia in 3 of 16 cells. The shift of such a cell is that of two separate faces with the oxide between them, and not of a bonded gate stack.", "check_against_measurements": "This method missed its check: for six elements, differences between mean shifts were 0.32 V off, where 0.25 was allowed and predicting no change gives 0.44. That supports a large change's direction, and not its size. The other quantities are unchecked. No measured shift was compared for P. No measured shift was compared for U.", "limits": "There is no silicon channel, gate metal or fixed charge, and the layer was put at the interface by hand. The potentials have no explicit long-range electrostatics. PET-MAD's energies favour large dipoles more than r²SCAN's do, so it probably exaggerates differences between layers. The slab's free faces can set its gap. The melt's height is fixed by an assumed volume for each oxide, which the added thickness mostly repeats.", "note": "This is one small glass. Its step scatters from glass to glass by 0.6 to 1.2 V, depending on the layer, so only the mean of many is a prediction. A state's shares are as the DFT code divides it among the atoms, and another division would give other shares.", "zero_of_the_shifts": "The blank only adds HfO₂ to HfO₂, which should shift nothing, yet its vacuum step lies 0.26 ± 0.05 V from that of the stack with no layer, for an unknown cause. So the zero of these shifts is unsure by about that much, and those from the blank were mostly more negative than the measured ones.", "threshold_shift_of_all_cells_V": {"mean": -0.467, "standard_error": 0.073, "cells": 119, "mean_from_the_stack_with_no_layer": -0.19}, "r2SCAN": {"vacuum_step_hafnia_less_silica_eV": -0.52, "slab_gap_eV": 1.026, "highest_filled_state_shares": {"O": 0.95, "Si": 0.0, "Hf": 0.05, "P": 0.0, "U": 0.0}, "lowest_empty_state_shares": {"O": 0.14, "Si": 0.0, "Hf": 0.0, "P": 0.0, "U": 0.86}, "threshold_shift_V": -0.456, "largest_force_left_eV_per_angstrom": 0.104, "dopants": {"P": {"effective_coordination_number": 3.93, "oxygen_bond_angstrom": 1.535, "share_of_its_oxygens_on_Si": 0.13, "share_of_its_oxygens_on_Hf": 0.53}, "U": {"effective_coordination_number": 5.04, "oxygen_bond_angstrom": 2.033, "share_of_its_oxygens_on_Si": 0.25, "share_of_its_oxygens_on_Hf": 0.45}}, "Si_O_Si_bridges": 44, "oxygens_on_one_Si": 8, "O_O_bonds": 0}, "structure_from_the_learned_potentials": {"cell_angstrom": [10.5, 10.5, 31.0], "elements": "O O O O O O Si O Si Si Si O O O O O Si Si Si O O O O O O Si Si Si O O O Si O O O O Si O O O O Si O O O O Si Si O O Si Si O O Si O O O O O Si Si Si Si O O O Si O O O Si O O Hf O O Hf O Hf O O O Hf O Hf O O O O Hf O Hf Hf Hf Hf O O O O O O Hf O O O Hf O Hf O O O O Hf O O Hf Hf O O O Hf O O Hf O Hf O O O Hf Hf O O O Hf Hf O O O O Hf O O O P O O O O O O O U O U P P O P U O O O O O U O O O O O O O", "tags": "101110011011010001010010011000100001011110010000100011110011111001010101211122122221221112212111211211222111121122221212211221122111221221112221111111111111111111111111111111", "positions_angstrom": [[7.681, 2.467, 10.221], [5.072, 6.774, 6.704], [5.394, 3.902, 10.197], [7.359, 5.193, 10.92], [9.602, 0.127, 12.444], [7.881, 7.636, 6.367], [1.552, 8.604, 6.709], [5.856, 8.929, 10.789], [4.064, 4.807, 9.927], [4.148, 9.952, 6.542], [2.863, 3.851, 12.329], [4.028, 6.272, 10.613], [2.979, 3.093, 6.611], [4.084, 4.8, 12.838], [3.766, 5.393, 8.434], [9.77, 1.144, 8.799], [4.413, 2.364, 6.843], [4.589, 8.845, 11.78], [8.202, 1.289, 9.202], [2.858, 3.978, 10.671], [1.189, 4.68, 8.193], [5.832, 3.13, 6.535], [0.216, 8.459, 12.674], [2.469, 7.542, 7.574], [9.342, 5.638, 5.646], [2.64, 7.102, 10.782], [3.222, 0.783, 12.103], [9.357, 4.074, 6.092], [6.7, 7.83, 8.558], [0.802, 9.751, 7.573], [1.35, 6.641, 9.908], [0.252, 5.694, 9.054], [4.373, 0.968, 5.994], [9.897, 6.681, 8.054], [2.63, 5.498, 6.111], [8.268, 7.651, 10.563], [3.447, 0.871, 8.996], [0.522, 9.879, 10.214], [3.22, 8.616, 10.839], [6.811, 3.349, 12.587], [10.229, 9.46, 15.325], [7.42, 2.819, 6.815], [1.883, 1.278, 8.813], [6.279, 5.732, 13.651], [0.444, 3.66, 6.004], [4.423, 2.023, 8.431], [1.805, 4.212, 6.736], [0.62, 0.262, 8.812], [3.23, 2.298, 12.691], [3.784, 10.035, 8.134], [9.432, 7.019, 6.513], [6.34, 7.835, 6.981], [4.302, 10.192, 12.669], [9.672, 5.172, 10.073], [7.171, 8.705, 9.883], [2.22, 6.828, 12.337], [8.34, 2.939, 5.406], [7.462, 1.465, 7.748], [4.765, 7.599, 12.776], [3.707, 0.834, 10.559], [6.841, 4.268, 13.934], [8.662, 6.114, 10.962], [4.72, 6.163, 13.497], [3.541, 6.37, 7.159], [8.438, 3.956, 7.49], [7.772, 10.223, 9.638], [2.795, 9.296, 5.837], [6.822, 3.671, 10.963], [5.598, 9.187, 6.417], [1.484, 4.417, 12.981], [0.24, 7.899, 5.97], [0.422, 9.902, 11.858], [7.718, 3.065, 23.575], [9.661, 8.206, 18.126], [0.599, 5.245, 19.347], [8.284, 4.608, 14.619], [7.717, 10.066, 23.576], [3.879, 1.312, 24.073], [2.441, 1.328, 19.646], [1.213, 6.561, 25.168], [7.761, 1.314, 25.533], [10.245, 6.563, 23.774], [10.244, 3.062, 23.776], [5.786, 3.112, 21.471], [2.508, 4.811, 25.544], [1.214, 3.061, 25.168], [9.15, 0.936, 21.793], [2.028, 3.784, 19.167], [1.012, 1.698, 21.727], [7.761, 4.813, 25.531], [6.468, 3.06, 25.162], [3.32, 8.358, 21.964], [9.131, 4.812, 24.06], [2.533, 3.085, 21.113], [0.602, 8.146, 16.739], [7.37, 10.034, 21.515], [0.067, 1.311, 25.588], [8.286, 9.512, 19.761], [4.086, 6.32, 14.936], [5.321, 1.31, 25.594], [1.743, 0.2, 12.348], [3.714, 1.388, 21.983], [1.214, 10.06, 25.168], [0.067, 4.812, 25.59], [2.467, 6.565, 23.587], [5.916, 8.767, 21.056], [2.69, 10.281, 21.304], [1.301, 4.805, 21.298], [3.656, 2.851, 18.149], [10.244, 10.061, 23.777], [8.919, 8.502, 21.983], [3.845, 4.594, 21.994], [4.992, 10.061, 23.781], [6.468, 6.56, 25.162], [2.508, 1.314, 25.545], [5.32, 8.31, 25.593], [1.18, 1.002, 18.028], [9.131, 1.312, 24.061], [9.257, 6.309, 20.029], [2.466, 3.066, 23.585], [7.718, 6.565, 23.575], [3.099, 6.215, 16.595], [4.001, 6.366, 20.07], [2.509, 8.314, 25.542], [3.88, 8.311, 24.071], [1.18, 7.219, 20.372], [2.644, 6.421, 21.52], [5.321, 4.811, 25.593], [7.76, 8.313, 25.53], [1.472, 9.623, 17.554], [9.878, 8.156, 20.318], [7.892, 5.182, 18.968], [0.066, 8.31, 25.59], [4.992, 3.061, 23.781], [6.832, 7.134, 18.764], [6.468, 10.06, 25.163], [9.132, 8.311, 24.06], [8.282, 0.443, 17.446], [6.506, 1.311, 21.38], [9.577, 4.165, 18.804], [4.992, 6.56, 23.779], [3.879, 4.811, 24.072], [2.466, 10.067, 23.586], [7.009, 4.277, 20.512], [7.313, 9.195, 13.131], [6.427, 3.235, 16.686], [4.052, 7.566, 17.621], [8.424, 1.004, 15.001], [8.634, 5.823, 16.874], [3.464, 9.479, 19.672], [6.475, 4.476, 17.533], [7.942, 2.76, 16.7], [0.046, 5.05, 15.256], [7.683, 8.916, 17.813], [10.189, 1.368, 19.532], [4.863, 8.065, 19.428], [10.43, 0.93, 20.953], [8.78, 1.44, 16.404], [0.592, 9.97, 20.871], [9.133, 5.603, 15.485], [0.671, 6.37, 13.499], [6.085, 3.468, 15.172], [9.467, 6.075, 12.372], [1.634, 7.222, 15.201], [9.289, 7.014, 14.805], [1.272, 6.398, 17.694], [8.796, 9.434, 14.068], [4.441, 3.024, 20.052], [5.482, 2.205, 17.237], [3.688, 4.489, 17.128], [5.877, 9.573, 18.319], [7.535, 8.735, 15.898], [10.226, 1.757, 16.678], [2.518, 1.832, 16.958]]}, "structure_after_r2SCAN": {"cell_angstrom": [10.5, 10.5, 31.0], "elements": "O O O O O O Si O Si Si Si O O O O O Si Si Si O O O O O O Si Si Si O O O Si O O O O Si O O O O Si O O O O Si Si O O Si Si O O Si O O O O O Si Si Si Si O O O Si O O O Si O O Hf O O Hf O Hf O O O Hf O Hf O O O O Hf O Hf Hf Hf Hf O O O O O O Hf O O O Hf O Hf O O O O Hf O O Hf Hf O O O Hf O O Hf O Hf O O O Hf Hf O O O Hf Hf O O O O Hf O O O P O O O O O O O U O U P P O P U O O O O O U O O O O O O O", "tags": "101110011011010001010010011000100001011110010000100011110011111001010101211122122221221112212111211211222111121122221212211221122111221221112221111111111111111111111111111111", "positions_angstrom": [[7.683, 2.474, 10.211], [5.072, 6.774, 6.704], [5.386, 3.898, 10.152], [7.331, 5.19, 10.907], [9.574, 0.077, 12.414], [7.881, 7.636, 6.367], [1.552, 8.604, 6.709], [5.815, 8.906, 10.766], [4.053, 4.801, 9.921], [4.148, 9.952, 6.542], [2.841, 3.832, 12.302], [4.017, 6.263, 10.614], [2.979, 3.093, 6.611], [4.07, 4.772, 12.806], [3.766, 5.393, 8.434], [9.77, 1.144, 8.799], [4.413, 2.364, 6.843], [4.575, 8.831, 11.795], [8.202, 1.289, 9.202], [2.847, 3.965, 10.648], [1.189, 4.68, 8.193], [5.832, 3.13, 6.535], [0.207, 8.398, 12.585], [2.469, 7.542, 7.574], [9.342, 5.638, 5.646], [2.633, 7.087, 10.803], [3.201, 0.764, 12.103], [9.357, 4.074, 6.092], [6.7, 7.83, 8.558], [0.802, 9.751, 7.573], [1.336, 6.626, 9.936], [0.252, 5.694, 9.054], [4.373, 0.968, 5.994], [9.897, 6.681, 8.054], [2.63, 5.498, 6.111], [8.251, 7.654, 10.561], [3.447, 0.871, 8.996], [0.519, 9.864, 10.194], [3.198, 8.602, 10.861], [6.732, 3.344, 12.55], [10.076, 9.455, 15.237], [7.42, 2.819, 6.815], [1.883, 1.278, 8.813], [6.201, 5.729, 13.715], [0.444, 3.66, 6.004], [4.423, 2.023, 8.431], [1.805, 4.212, 6.736], [0.62, 0.262, 8.812], [3.187, 2.284, 12.679], [3.784, 10.035, 8.134], [9.432, 7.019, 6.513], [6.34, 7.835, 6.981], [4.29, 10.185, 12.671], [9.648, 5.169, 10.048], [7.15, 8.708, 9.885], [2.237, 6.805, 12.372], [8.34, 2.939, 5.406], [7.462, 1.465, 7.748], [4.746, 7.587, 12.796], [3.699, 0.815, 10.56], [6.743, 4.239, 13.908], [8.631, 6.109, 10.929], [4.639, 6.146, 13.514], [3.541, 6.37, 7.159], [8.438, 3.956, 7.49], [7.752, 10.224, 9.639], [2.795, 9.296, 5.837], [6.795, 3.665, 10.937], [5.598, 9.187, 6.417], [1.447, 4.42, 12.914], [0.24, 7.899, 5.97], [0.41, 9.872, 11.832], [7.232, 3.03, 23.498], [9.274, 8.125, 18.009], [0.229, 5.186, 19.26], [8.223, 4.514, 14.539], [7.231, 10.031, 23.499], [3.393, 1.276, 23.995], [2.054, 1.257, 19.62], [0.728, 6.525, 25.09], [7.276, 1.278, 25.455], [9.76, 6.527, 23.696], [9.759, 3.027, 23.698], [5.375, 3.056, 21.454], [2.023, 4.776, 25.466], [0.728, 3.025, 25.091], [8.726, 0.893, 21.685], [1.642, 3.699, 19.043], [0.572, 1.69, 21.646], [7.275, 4.778, 25.454], [5.982, 3.025, 25.085], [2.902, 8.312, 21.867], [8.645, 4.776, 23.983], [2.118, 3.039, 21.033], [0.284, 8.084, 16.71], [6.972, 10.002, 21.431], [-0.418, 1.276, 25.511], [7.908, 9.469, 19.653], [3.88, 6.273, 14.895], [4.836, 1.275, 25.516], [1.723, 0.168, 12.342], [3.278, 1.357, 21.913], [0.728, 10.025, 25.091], [-0.419, 4.777, 25.512], [1.982, 6.529, 23.509], [5.532, 8.715, 21.014], [2.284, 10.245, 21.231], [0.89, 4.758, 21.17], [3.346, 2.822, 18.078], [9.758, 10.025, 23.7], [8.495, 8.462, 21.889], [3.396, 4.566, 21.91], [4.506, 10.026, 23.703], [5.982, 6.525, 25.084], [2.023, 1.279, 25.468], [4.835, 8.275, 25.516], [0.858, 0.958, 17.984], [8.646, 1.276, 23.983], [8.873, 6.28, 19.939], [1.98, 3.03, 23.508], [7.233, 6.53, 23.498], [2.837, 6.186, 16.545], [3.558, 6.34, 19.952], [2.023, 8.278, 25.465], [3.395, 8.275, 23.994], [0.776, 7.176, 20.28], [2.229, 6.386, 21.442], [4.835, 4.776, 25.516], [7.274, 8.277, 25.453], [1.073, 9.548, 17.609], [9.482, 8.124, 20.247], [7.535, 5.102, 18.975], [-0.419, 8.274, 25.513], [4.506, 3.026, 23.703], [6.463, 7.111, 18.661], [5.982, 10.024, 25.085], [8.646, 8.276, 23.983], [7.993, 0.375, 17.333], [6.073, 1.259, 21.31], [9.191, 4.065, 18.828], [4.507, 6.525, 23.702], [3.393, 4.775, 23.995], [1.98, 10.032, 23.509], [6.612, 4.216, 20.481], [7.212, 9.257, 12.988], [6.166, 3.205, 16.616], [3.737, 7.578, 17.537], [8.182, 0.983, 14.903], [8.511, 5.681, 16.806], [3.133, 9.45, 19.608], [6.212, 4.461, 17.441], [7.667, 2.701, 16.654], [-0.019, 4.986, 15.198], [7.327, 8.873, 17.701], [9.804, 1.302, 19.437], [4.503, 8.029, 19.376], [10.021, 0.894, 20.871], [8.505, 1.398, 16.325], [0.185, 9.93, 20.817], [9.051, 5.506, 15.433], [0.623, 6.355, 13.46], [5.906, 3.446, 15.09], [9.421, 6.052, 12.349], [1.448, 7.245, 15.148], [9.203, 6.944, 14.787], [0.996, 6.359, 17.609], [8.647, 9.428, 14.001], [4.06, 2.979, 19.996], [5.189, 2.196, 17.144], [3.418, 4.46, 17.072], [5.558, 9.533, 18.197], [7.348, 8.73, 15.743], [9.946, 1.719, 16.606], [2.256, 1.715, 16.924]]}, "run_times": ["melt and quench of 2 cells with the learned potential PET-MAD, 64 runs (174 atoms): 2,369 to 5,615 s each on 4 vCPUs (AMD EPYC, Intel Xeon).", "r²SCAN relaxation, 128 runs (174 atoms): 483 to 8,116 s each on 16 vCPUs (AMD EPYC, Intel Xeon).", "HSE06 single point, 4 runs (174 atoms): 619 to 844 s each on 16 vCPUs (AMD EPYC)."]}